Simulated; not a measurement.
{"reaction": "AuCl(vtms) → AuCl + SiMe3(vinyl)", "what": "Loss of vtms from chloro(vinyltrimethylsilane)gold as a neutral molecule, in the gas", "ligands": {"vtms": "vinyltrimethylsilane"}, "about": "Each species is calculated as one uncharged molecule in vacuum, in its lowest form found, whatever its form in a real solid, liquid or vapour. Molecules are chosen to fill series, and some have never been made.", "series": ["Loss of vtms from MCl(vtms) as a neutral molecule, in the gas", "Loss of L from AuClL as a neutral molecule, in the gas"], "method": {"program": "The DFT code, in Gaussian basis sets, with all electrons and scalar relativity (X2C).", "structures": "Shapes, conformers and spins were searched with the learned potential OrbMol-v2. The lowest few of each spin were then relaxed in PBE0-D3(BJ), which also gave the harmonic vibrations. That used x2c-TZVPPall on C and H, and the energies' basis on other atoms.", "energies": "Single points on those structures, each with a search for lower electronic states, in x2c-TZVPPall (quadruple zeta from K on) with added diffuse functions, and with no counterpoise correction. Open shells are unrestricted, and so is a singlet where that lowers it. Each species has the spin that is lowest in ωB97M-V, which is the main method. ωB97M(2) is a double hybrid. Its second-order term can fail badly for a partly filled d shell, above all in the first row.", "CCSD(T)": "On restricted Hartree–Fock orbitals, in x2c-TZVPPall, plus MP2's change on going to x2c-QZVPPall with added diffuse functions. Hf to Hg instead have cc-pwCVTZ-PP and cc-pwCVQZ-PP, with core potentials. The valence is correlated, with any shells just under it, and the rest is frozen. It isn't extrapolated to a complete basis.", "thermal_terms": "An ideal gas at 1 bar, of rigid rotors with PBE0-D3(BJ)'s unscaled harmonic vibrations. The entropy of modes under about 100 cm⁻¹ is damped by Grimme's formula. Only one conformer counts, so entropies and free energies of floppy molecules are rough. All the methods share these terms, and the spin–orbit shift.", "charges_and_bond_orders": "Intrinsic charges and spin populations come from the DFT code's own form of intrinsic atomic orbitals, and bond orders are Wiberg–Mayer indices in similar orbitals.", "spin_orbit_coupling": "Its shift is that of self-consistent two-component PBE0, in a triple-zeta basis with spin–orbit core potentials on heavy atoms. A light degenerate radical has its first-order lowering instead, and a free F, Cl or Br atom has its hydride's shift plus that lowering (an atom's from the DFT code's built-in PBE atom)."}, "check_against_measurements": "On 25 measured binding enthalpies of neutral ligands (mostly CO on transition metals, and amines and ethers on group 13), ωB97M-V is off by a mean of 13 kJ/mol (12%), and misses the marks that were set beforehand. Its changes between like molecules are 52% off, and 23 of the 27 clear ones have the right sign. The other methods' mean errors are PBE0-D3(BJ) 14% (a miss), r²SCAN-D4 17% (a miss), ωB97M(2) 27% (a miss), CCSD(T) 9.9% on 18. CCSD(T)'s leaves out 2 cases with a free Cu atom or opposed spins, withheld by a rule made after this check showed that such values can be far off.", "check_of_the_search": "Of 139 random reactions that were searched again, with 2.5 times the effort and other random starts, 0 of 263 species and 2 of 32 saddles came out over 4 kJ/mol lower. The largest fall in a barrier was 41 kJ/mol (13%). The reaction enthalpies moved by a mean of 0.1 kJ/mol (0.04%). That leaves out 1 whose repeat hadn't ended.", "products_less_reactants": {"enthalpy_at_298_K_kJ_per_mol": {"ωB97M-V": 201.4, "PBE0-D3(BJ)": 217.5, "r²SCAN-D4": 232.5, "ωB97M(2)": 218.8, "CCSD(T)": 212.0}, "agreement": "The 5 values agree on its sign. They span 31 kJ/mol, or 15% of ωB97M-V's.", "its_parts_kJ_per_mol": {"ωB97M-V electronic energy": 203.1, "spin–orbit shift": 3.7, "PBE0-D3(BJ) zero-point energy": -6.6, "heating to 298 K": 1.1}, "PBE0-D3(BJ)_entropy_at_298_K_J_per_mol_K": 162, "ωB97M-V_Gibbs_energy_at_1_bar_kJ_per_mol": {"298 K": 153, "500 K": 119, "700 K": 84}, "D3(BJ)_dispersion's_part_of_PBE0's_value_kJ_per_mol": 15.1}, "the_broken_bond_in_PBE0-D3(BJ)": {"ligand": "vtms", "binds": "by 2 of its 2 possible donor atoms", "distances_Å": {"Au–C": [2.145, 2.154]}, "sum_of_those_bonds'_orders": 0.79, "ligand's_intrinsic_charge_e": -0.01, "ligand's_Bader_charge_e": 0.17, "electronic_energy_to_part_the_unrelaxed_fragments_kJ_per_mol": 240, "their_relaxation_afterwards_kJ_per_mol": {"the rest": -1, "the ligand": -20}}, "ceilings_on_the_rate": {"method": "A rough ceiling, as no path was searched: the equilibrium constant, times the rate at which the two products would rejoin if every collision of hard spheres 5 Å across did so, and at most kT/h. A barrier to rejoining, a change of spin or the need to line up makes the real rate lower, perhaps by powers of ten. It's the forward rate alone, in the high-pressure limit, so a small molecule at a reactor's pressure can be far slower, and a surface far faster. The rates aren't checked against measurements, and an error of 10 kJ/mol changes one 8-fold at 300 °C. The methods share their entropies, whose error can be tenfold too, and isn't in the spread.", "200 °C": {"log10_of_the_rate_per_s": {"ωB97M-V": -3.9, "PBE0-D3(BJ)": -5.7, "r²SCAN-D4": -7.4, "ωB97M(2)": -5.9, "CCSD(T)": -5.1}, "spread_across_methods_in_powers_of_ten": 3.4, "in_ωB97M-V": {"set_by": "the products' parting", "ΔH_kJ_per_mol": 200, "log10_of_the_prefactor_of_exp(−ΔH/RT)_per_s": 18.1}}, "300 °C": {"log10_of_the_rate_per_s": {"ωB97M-V": 0.0, "PBE0-D3(BJ)": -1.5, "r²SCAN-D4": -2.9, "ωB97M(2)": -1.6, "CCSD(T)": -1.0}, "spread_across_methods_in_powers_of_ten": 2.8, "in_ωB97M-V": {"set_by": "the products' parting", "ΔH_kJ_per_mol": 199, "log10_of_the_prefactor_of_exp(−ΔH/RT)_per_s": 18.1}}, "400 °C": {"log10_of_the_rate_per_s": {"ωB97M-V": 2.7, "PBE0-D3(BJ)": 1.4, "r²SCAN-D4": 0.3, "ωB97M(2)": 1.3, "CCSD(T)": 1.9}, "spread_across_methods_in_powers_of_ten": 2.4, "in_ωB97M-V": {"set_by": "the products' parting", "ΔH_kJ_per_mol": 198, "log10_of_the_prefactor_of_exp(−ΔH/RT)_per_s": 18.0}}}, "species": [{"species": "AuCl(vtms)", "name": "chloro(vinyltrimethylsilane)gold", "formula": "C5H12AuClSi", "spin": "singlet", "starts_relaxed": {"by the learned potential": 48, "by DFT, until clearly higher": 1}, "in_PBE0-D3(BJ)": {"bonds_to_the_centre": [{"ligand": "Cl", "count": 1, "distances_Å": {"Au–Cl": 2.24}, "bond_order": 0.58, "relaxed_force_constant_N_per_m": 243, "ligand's_intrinsic_charge_e": -0.57}, {"ligand": "vtms", "count": 1, "binds": "by 2 of its 2 possible donor atoms", "distances_Å": {"Au–C": [2.145, 2.154]}, "sum_of_those_bonds'_orders": 0.79, "ligand's_intrinsic_charge_e": -0.01}], "angles_degrees": {"Cl–Au–vtms": [179]}, "centre's_charge_e": {"intrinsic": 0.58, "Bader": 0.34}, "dipole_moment_D": 5.93, "highest_filled_level_eV": -7.43, "orbital_gap_eV": 5.71, "zero_point_energy_kJ_per_mol": 411.0, "entropy_at_298_K_J_per_mol_K": 484, "strongest_harmonic_infrared_bands_[cm⁻¹,km/mol]": [[367, 38], [860, 137], [869, 179], [1276, 78], [3132, 44]], "atoms_Å": "Au 0.000 0.000 0.000; Cl 1.990 -0.903 -0.491; C -1.637 0.882 1.069; C -2.022 0.699 -0.252; Si -3.048 -0.752 -0.899; C -2.307 -1.329 -2.512; C -4.783 -0.104 -1.177; C -3.050 -2.112 0.380; H -1.321 1.853 1.437; H -1.907 0.159 1.833; H -1.940 1.572 -0.901; H -1.302 -1.732 -2.366; H -2.924 -2.112 -2.958; H -2.238 -0.509 -3.230; H -5.425 -0.895 -1.572; H -4.790 0.718 -1.896; H -5.228 0.256 -0.247; H -3.489 -1.782 1.324; H -3.641 -2.959 0.024; H -2.039 -2.474 0.580"}}, {"species": "AuCl", "name": "gold monochloride", "formula": "AuCl", "spin": "singlet", "spins_tried": ["singlet", "triplet"], "starts_relaxed": {"by the learned potential": 14, "by DFT, until clearly higher": 2}, "in_PBE0-D3(BJ)": {"bonds_to_the_centre": [{"ligand": "Cl", "count": 1, "distances_Å": {"Au–Cl": 2.212}, "bond_order": 0.87, "relaxed_force_constant_N_per_m": 243, "ligand's_intrinsic_charge_e": -0.42}], "centre's_charge_e": {"intrinsic": 0.42, "Bader": 0.36}, "dipole_moment_D": 3.75, "highest_filled_level_eV": -8.01, "orbital_gap_eV": 4.24, "zero_point_energy_kJ_per_mol": 2.2, "entropy_at_298_K_J_per_mol_K": 252, "strongest_harmonic_infrared_bands_[cm⁻¹,km/mol]": [[371, 10]], "atoms_Å": "Au 0.000 0.000 0.000; Cl 0.393 0.899 1.983"}}, {"species": "SiMe3(vinyl)", "name": "vinyltrimethylsilane", "formula": "C5H12Si", "smiles": "C=C[Si](C)(C)C", "spin": "singlet"}], "run_times": ["search over shapes, conformers and spins, with the learned potential OrbMol-v2, 3 runs (2 to 20 atoms): 10 to 146 s each on 4 vCPUs (AMD EPYC).", "PBE0-D3(BJ) relaxations and vibrations, in the DFT code, 2 runs (18 to 20 atoms): 46 to 186 s each on 8 vCPUs (AMD EPYC).", "single points in four functionals, with PBE0's charges and bond orders, in the DFT code, 2 runs (18 to 20 atoms): 44 to 133 s each on 8 vCPUs (AMD EPYC).", "PBE0-D3(BJ) relaxations and vibrations, in the DFT code (2 atoms): 69 s on 4 vCPUs (AMD EPYC).", "single points in four functionals, with PBE0's charges and bond orders, in the DFT code (2 atoms): 54 s on 4 vCPUs (AMD EPYC).", "PBE0 single points without and with spin–orbit coupling, in the DFT code (20 atoms): 11 s on 8 vCPUs (AMD EPYC).", "CCSD(T) in a triple-zeta basis, and MP2 in a quadruple-zeta one, in the DFT code (20 atoms): 634 s on 32 vCPUs (Intel Xeon).", "PBE0 single points without and with spin–orbit coupling, in the DFT code, 2 runs (2 to 18 atoms): 5 to 8 s each on 4 vCPUs (AMD EPYC).", "CCSD(T) in a triple-zeta basis, and MP2 in a quadruple-zeta one, in the DFT code (2 atoms): 7 s on 8 vCPUs (AMD EPYC).", "CCSD(T) in a triple-zeta basis, and MP2 in a quadruple-zeta one, in the DFT code (18 atoms): 98 s on 16 vCPUs (AMD EPYC).", "PBE0-D3(BJ) single points of the two unrelaxed fragments, in the DFT code (2 atoms): 11 s on 8 vCPUs (AMD EPYC)."]}